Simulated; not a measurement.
{"formula": "GaAs", "crystal": "GaAs", "space_group": "F-43m", "property": "how much a point defect lowers the lattice thermal conductivity", "of": {"defect": "Co between the atoms", "charge": 1, "unpaired_electrons": 2, "masses_amu": {"Co": 58.9}, "1e20_per_cm3_as_percent_of_the_atoms": 0.23}, "series": ["Defects between the atoms in GaAs, at a charge of +1, as scatterers of heat", "Co between the atoms in GaAs, at each charge, as a scatterer of heat", "Co between the atoms in different crystals, at a charge of +1, as a scatterer of heat"], "method": {"programs": "VASP 6.6.1 for the forces, phono3py 4.13 for three-phonon scattering and the Boltzmann equation, FourPhonon 1.3 for four-phonon scattering, and our own scripts for the sum over the three lowest branches, isotope scattering (by Tamura's formula), relaxations, force constants and T-matrix", "steps": ["The defect's spin and starting structure were taken from a separate search of ours in VASP, among several structures.", "It was relaxed in r²SCAN in supercells of 64 and 216 sites, and from r²SCAN's structure in HSE06 and in PBEsol in 64, each at that method's own lattice constants, in a uniform background charge, with its spin held. Since one k-point can distort a defect in the small supercell, r²SCAN relaxed it there with 4 symmetric ones, and the force that one alone then leaves was taken out of the other two methods' relaxations. Its distances and stretching constants are given for the large supercell in r²SCAN, and for the small one in the other two. ", "In each of those, force constants were calculated for the guest and its first neighbours, and for any far-moved or spin-bearing atoms and their neighbours, by moves of ±0.02 Å, with symmetry used for equivalent atoms. HSE06 and PBEsol take the change from the small supercell to the large one from r²SCAN. Further out, to about 11 Å, the change in the force constants comes from the defect's strain and the pure crystal's third-order constants.", "Each phonon's rate of scattering is the T-matrix's, which holds to all orders for one defect in an endless crystal (after Mingo and others, 2010). It's averaged over the defect's orientations, multiplied by the concentration, and added to the phonon's other rates. A rate that is given for a frequency is a weighted mean over the phonons within about 12% of it, each scaled to it as the fourth power (or within about 20% and as the square, for the pure crystal's). So near a sharp resonance it can be far from the rate at that very frequency. Mass and bonds interfere, so their separate parts don't add up to the whole. A resonance here is a frequency at which one scattering channel's phase shift rises through an odd multiple of π/2, where that channel scatters as strongly as it can. It may be sharp or very broad, and is counted only if the shift goes on by at least 0.1π before it falls back. The shifts are found with the crystal's spectrum smoothed over about 0.2% of its highest frequency, so a resonance that needs a sharper feature of that spectrum, such as a flat band's edge, isn't counted. In 200 tests on coarser grids of frequencies and wavevectors, 96% gave the same result within 3%. In the others the lowest resonance moved by up to 60%, or was found on only one grid.", "The pure crystal was relaxed in each method, at 0 K and with no thermal expansion. HSE06's was relaxed in r²SCAN with the hybrid's change in the forces and stress added, as found in a supercell of 64 atoms.", "Its harmonic force constants come from moving each atom by ±0.02 Å, in r²SCAN in a supercell of 216 atoms. HSE06's and PBEsol's are those, plus the method's own difference from r²SCAN in 64 atoms. Each supercell has one k-point, away from Γ, and a cutoff of 420 eV. The host's Ga has its d shell in the PAW core. The dipoles' long-range part has VASP's Born charges in PBEsol, and the electronic permittivity in r²SCAN from our DFT code. It's multiplied by 1.01 in HSE06 and 0.88 in PBEsol, as fitted to their distant force constants.", "Its third- and fourth-order constants were fitted to the forces in small, randomly shaken supercells, in r²SCAN and in PBEsol. HSE06 has no fit of its own. It takes r²SCAN's, with the third order multiplied by 1.03, the ratio of the two methods' cubic forces in one shaken supercell.", "The conductivity is the lattice's alone, with three-phonon, four-phonon and natural isotope scattering, and is a mean over directions unless one is named. Relaxation times were summed over a mesh of 29,791 wavevectors, except in the three lowest branches, which our own script summed over 6,000 distinct ones that crowd towards Γ. There the three- and four-phonon rates are interpolated, with the three-phonon ones near Γ calculated on meshes two and four times as fine. For longer waves than were calculated, both are taken to fall as the square of the frequency. What the full solution of the Boltzmann equation adds to the relaxation times' result was taken from a mesh of 9,261 wavevectors, and the tunnelling between branches was added."], "known_error": "This method missed our pass mark against measurements at 300 K. For 11 impurities that give few free carriers, r²SCAN's added thermal resistivity is typically off by a factor of 1.6, either way, where the mark was 1.5. The worst three are off by 2.5 to 3, and the conductivity itself typically by 22%. Of 21 pairs of their samples that differ clearly, 15 are in the right order. A twelfth impurity gave no result. No interstitial is in that check. It's much worse for dopants that give free carriers. For five in Si, 3C-SiC and GaN, the measured added resistivity is typically four times r²SCAN's, and can be far more, probably because the carriers' own scattering is left out. So these values aren't those of a crystal with that many free carriers. The change in the force constants is cut off beyond the nearest atoms, in every method alike. Against r²SCAN's own forces for a frozen sound wave, on ten dopants, that put the bonds' part of the scattering off by about 10% in the middle of the acoustic band, and by a typical factor of 1.5 (2.7 at worst) at the lowest frequencies tested, either way. Against published calculations of 12 defects, r²SCAN's added resistivity is within 40% for nine. For three shallow dopants it's about two to four times smaller than theirs, which we haven't explained."}, "results": {"r²SCAN": {"mean_conductivity_at_300_K_without_free_carriers_W_per_m_K": {"pure": 43.2, "1e17 per cm³": 43.1, "1e18 per cm³": 43.0, "1e19 per cm³": 41.3, "1e20 per cm³": 31.9, "1e21 per cm³": 16.0}, "defects_per_cm3_that_lower_it_by": {"a tenth": 2.6e+19, "half": 4.2e+20}, "with_1e20_defects_per_cm3": {"fall_at_300_K_percent": 26, "added_thermal_resistivity_at_300_K_m_K_per_kW": 8.1, "conductivity_at_300_K_with_part_of_the_scattering_W_per_m_K": {"the change of the bonds alone, as if the guest had no mass": 35.9}, "other_conductivities_W_per_m_K": {"at 200 K": {"pure": 70.5, "with_defects": 46.4}, "at 400 K": {"pure": 30.7, "with_defects": 24.4}, "at 600 K": {"pure": 19.0, "with_defects": 16.3}, "with boundaries that limit free paths to 20 nm, at 300 K": {"pure": 7.19, "with_defects": 6.07}, "with boundaries that limit free paths to 100 nm, at 300 K": {"pure": 16.6, "with_defects": 12.6}, "with boundaries that limit free paths to 1000 nm, at 300 K": {"pure": 31.2, "with_defects": 22.3}}, "below_which_half_of_the_heat_is_carried_by_relaxation_times_at_300_K": {"frequency_THz": {"pure": 1.8}, "free_path_nm": {"pure": 190}}, "mean_scattering_rates_of_phonons_at_300_K_per_ns": {"0.5 THz": {"by_the_defects": 0.014, "by_their_bonds_alone": 0.0057, "in_the_pure_crystal": 2.2}, "1 THz": {"by_the_defects": 0.32, "by_their_bonds_alone": 0.11, "in_the_pure_crystal": 4.8}, "1.5 THz": {"by_the_defects": 3.0, "by_their_bonds_alone": 0.99, "in_the_pure_crystal": 9.0}, "2 THz": {"by_the_defects": 24, "by_their_bonds_alone": 12, "in_the_pure_crystal": 30}, "3 THz": {"by_the_defects": 33, "by_their_bonds_alone": 19, "in_the_pure_crystal": 49}, "4 THz": {"by_the_defects": 5.6, "by_their_bonds_alone": 7.5, "in_the_pure_crystal": 85}}}, "lowest_resonance": {"frequency_THz": 3.5}, "the_guest's_neighbours": [{"to": "4 Ga", "distance_Å": 2.55, "stretching_constant_eV_per_Å2": 2.2}, {"to": "6 As", "distance_Å": 2.84, "stretching_constant_eV_per_Å2": 0.7}], "principal_stiffnesses_against_moving_that_atom_alone_eV_per_Å2": {"Co": [2.8, 2.8, 2.8]}}, "HSE06": {"mean_conductivity_at_300_K_without_free_carriers_W_per_m_K": {"pure": 46.9, "1e17 per cm³": 46.9, "1e18 per cm³": 46.8, "1e19 per cm³": 45.4, "1e20 per cm³": 36.7, "1e21 per cm³": 18.9}, "defects_per_cm3_that_lower_it_by": {"a tenth": 3.5e+19, "half": 5.4e+20}, "with_1e20_defects_per_cm3": {"fall_at_300_K_percent": 22, "added_thermal_resistivity_at_300_K_m_K_per_kW": 6.0, "conductivity_at_300_K_with_part_of_the_scattering_W_per_m_K": {"the change of the bonds alone, as if the guest had no mass": 40.3}, "other_conductivities_W_per_m_K": {"at 200 K": {"pure": 76.5, "with_defects": 54.0}, "at 400 K": {"pure": 33.4, "with_defects": 27.7}, "at 600 K": {"pure": 20.8, "with_defects": 18.4}, "with boundaries that limit free paths to 20 nm, at 300 K": {"pure": 7.42, "with_defects": 6.46}, "with boundaries that limit free paths to 100 nm, at 300 K": {"pure": 17.3, "with_defects": 13.9}, "with boundaries that limit free paths to 1000 nm, at 300 K": {"pure": 33.3, "with_defects": 25.4}}, "below_which_half_of_the_heat_is_carried_by_relaxation_times_at_300_K": {"frequency_THz": {"pure": 1.8}, "free_path_nm": {"pure": 220}}, "mean_scattering_rates_of_phonons_at_300_K_per_ns": {"0.5 THz": {"by_the_defects": 0.011, "by_their_bonds_alone": 0.0028, "in_the_pure_crystal": 1.9}, "1 THz": {"by_the_defects": 0.23, "by_their_bonds_alone": 0.046, "in_the_pure_crystal": 4.4}, "1.5 THz": {"by_the_defects": 2.0, "by_their_bonds_alone": 0.4, "in_the_pure_crystal": 7.9}, "2 THz": {"by_the_defects": 12, "by_their_bonds_alone": 6.5, "in_the_pure_crystal": 27}, "3 THz": {"by_the_defects": 22, "by_their_bonds_alone": 20, "in_the_pure_crystal": 50}, "4 THz": {"by_the_defects": 8.4, "by_their_bonds_alone": 7.7, "in_the_pure_crystal": 70}}}, "lowest_resonance": {"frequency_THz": 3.6}, "the_guest's_neighbours": [{"to": "4 Ga", "distance_Å": 2.56, "stretching_constant_eV_per_Å2": 2.3}, {"to": "6 As", "distance_Å": 2.83, "stretching_constant_eV_per_Å2": 0.9}], "principal_stiffnesses_against_moving_that_atom_alone_eV_per_Å2": {"Co": [3.2, 3.2, 3.2]}}, "PBEsol": {"mean_conductivity_at_300_K_without_free_carriers_W_per_m_K": {"pure": 36.9, "1e17 per cm³": 36.9, "1e18 per cm³": 36.6, "1e19 per cm³": 34.3, "1e20 per cm³": 25.1, "1e21 per cm³": 12.9}, "defects_per_cm3_that_lower_it_by": {"a tenth": 1.5e+19, "half": 3.3e+20}, "with_1e20_defects_per_cm3": {"fall_at_300_K_percent": 32, "added_thermal_resistivity_at_300_K_m_K_per_kW": 13, "conductivity_at_300_K_with_part_of_the_scattering_W_per_m_K": {"the change of the bonds alone, as if the guest had no mass": 27.9}, "other_conductivities_W_per_m_K": {"at 200 K": {"pure": 61.0, "with_defects": 36.6}, "at 400 K": {"pure": 26.2, "with_defects": 19.3}, "at 600 K": {"pure": 16.1, "with_defects": 13.0}, "with boundaries that limit free paths to 20 nm, at 300 K": {"pure": 6.14, "with_defects": 5.0}, "with boundaries that limit free paths to 100 nm, at 300 K": {"pure": 13.6, "with_defects": 9.65}, "with boundaries that limit free paths to 1000 nm, at 300 K": {"pure": 25.8, "with_defects": 16.7}}, "below_which_half_of_the_heat_is_carried_by_relaxation_times_at_300_K": {"frequency_THz": {"pure": 1.6}, "free_path_nm": {"pure": 250}}, "mean_scattering_rates_of_phonons_at_300_K_per_ns": {"0.5 THz": {"by_the_defects": 0.034, "by_their_bonds_alone": 0.023, "in_the_pure_crystal": 1.9}, "1 THz": {"by_the_defects": 0.89, "by_their_bonds_alone": 0.56, "in_the_pure_crystal": 5.0}, "1.5 THz": {"by_the_defects": 16, "by_their_bonds_alone": 7.9, "in_the_pure_crystal": 11}, "2 THz": {"by_the_defects": 63, "by_their_bonds_alone": 46, "in_the_pure_crystal": 44}, "3 THz": {"by_the_defects": 58, "by_their_bonds_alone": 32, "in_the_pure_crystal": 70}, "4 THz": {"by_the_defects": 7.4, "by_their_bonds_alone": 10, "in_the_pure_crystal": 130}}}, "lowest_resonance": {"frequency_THz": 3.2}, "the_guest's_neighbours": [{"to": "4 Ga", "distance_Å": 2.55, "stretching_constant_eV_per_Å2": 2.2}, {"to": "6 As", "distance_Å": 2.82, "stretching_constant_eV_per_Å2": 0.5}], "principal_stiffnesses_against_moving_that_atom_alone_eV_per_Å2": {"Co": [2.4, 2.4, 2.4]}}}, "agreement": "At 300 K, 1e20 of these defects per cm³ lower the mean conductivity by 26% in r²SCAN, 22% in HSE06 and 32% in PBEsol. So the methods disagree on the added resistivity, whose largest value is 2.13 times the smallest. The lowest resonance is at 3.5 THz in r²SCAN, 3.6 THz in HSE06 and 3.2 THz in PBEsol.", "structure": {"host": {"cell_in_Å": {"r²SCAN": {"a": 5.672}, "HSE06": {"a": 5.667}, "PBEsol": {"a": 5.683}}, "sites_in_r²SCAN": [["Ga", "4a", 0.0, 0.0, 0.0], ["As", "4c", 0.25, 0.25, 0.25]], "starting_structure": "a measured one from the Crystallography Open Database"}, "the_guest's_place_in_r²SCAN_as_fractions_of_the_cell": [0.25, 0.25, 0.75], "nearby_atoms_in_r²SCAN_in_Å_from_the_guest_with_x_along_a_and_y_in_the_plane_of_a_and_b": [["Co", 0.0, 0.0, 0.0], ["Ga", 1.47, 1.47, 1.48], ["Ga", -1.48, 1.47, -1.47], ["Ga", 1.47, -1.48, -1.47], ["Ga", -1.48, -1.47, 1.48], ["As", 0.0, 2.83, 0.0], ["As", 2.83, 0.0, 0.0], ["As", 0.0, 0.0, -2.83], ["As", 0.0, 0.0, 2.84], ["As", -2.84, 0.0, 0.0], ["As", 0.0, -2.84, 0.0]]}, "notes": {"on all the methods": ["These values are for this defect alone, spread at random, with no clusters or precipitates. The higher concentrations may be far more than the crystal can dissolve.", "A charged defect comes with free carriers or with other defects that balance its charge, and their own scattering is left out, as is any heat that carriers conduct. For a shallow dopant, the free carriers can scatter more than the dopant does.", "The charge's pull on the ions is included only within the supercell. In 16 tests in r²SCAN, carrying it on to 11 Å by Coulomb's law typically raised the added resistivity by about 10% (from −4 to +21%), so it's probably a little low here, unless other charges screen that pull. The rates at the lowest frequencies typically rose by half, and at most nearly threefold, while some others fell. In 56 more tests it moved the lowest resonance by over 10% in about a tenth, and at most by a factor of two.", "Scattering by the defect's spin, or by its hopping between equivalent distortions, is left out.", "Spin–orbit coupling is left out.", "In r²SCAN, the added resistivity at 1e20 per cm³ changes by 0.92% without the finest mesh of wavevectors, by relaxation times.", "The pure crystal's own force constants and scattering rates were calculated once beforehand, in 113 core-hours, which the runs below leave out.", "VASP prints its BRMIX warning once in a charged cell's first, rough run, since that starts from neutral atoms' density. That one is harmless."], "on PBEsol": ["Left free, it lost some of the symmetry of r²SCAN's structure in the small supercell, but gained under 1 meV by that. The single k-point lacks that symmetry too and is the likely cause, so it was relaxed again with the symmetry held, and that is the structure used."]}, "run_times": ["r²SCAN relaxation in VASP, 2 runs (65 to 217 atoms): 956 to 1,428 s each on 32 vCPUs (AMD EPYC, Intel Xeon).", "r²SCAN relaxation in VASP (65 atoms): 192 s on 16 vCPUs (AMD EPYC).", "r²SCAN force constants in VASP (65 atoms): 1,285 s on 16 vCPUs (AMD EPYC).", "the change in the force constants, and the supercell's stability, 4 runs: 2 to 3 s each on 4 vCPUs (AMD EPYC, Intel Xeon).", "r²SCAN force constants in VASP, 3 runs (217 atoms): 3,692 to 5,239 s each on 32 vCPUs (AMD EPYC, Intel Xeon).", "the T-matrix, and the Boltzmann equation in phono3py, 3 runs: 260 to 351 s each on 16 vCPUs (AMD EPYC, Intel Xeon).", "the scattering's phase shifts, for any resonances, 3 runs: 73 to 102 s each on 16 vCPUs (AMD EPYC).", "HSE06 relaxation in VASP (65 atoms): 872 s on 16 vCPUs (Intel Xeon).", "HSE06 single point, with the orbitals' phases, in VASP (65 atoms): 333 s on 16 vCPUs (AMD EPYC).", "HSE06 force constants in VASP, 3 runs (65 atoms): 1,873 to 2,898 s each on 16 vCPUs (AMD EPYC, Intel Xeon).", "PBEsol relaxation in VASP, 2 runs (65 atoms): 179 to 256 s each on 16 vCPUs (AMD EPYC, Intel Xeon).", "PBEsol force constants in VASP (65 atoms): 672 s on 16 vCPUs (Intel Xeon)."]}